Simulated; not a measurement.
{"formula": "Ca2Ag3Ga4Sn", "space_group": "P-4m2", "property": "relaxed structure and formation energy", "method": {"name": "r²SCAN", "program": "dft", "known_error": "On alloys and other crystals with few anions or none in our tests, it missed measured formation enthalpies by 0.05 eV per atom and volumes by 1.5% on average. Its competing phases and elements may have used any of our builds. Put on one zero, their energies agreed within 0.13 meV per atom in nine of ten, but about one magnetic run in fifty ended in another state."}, "notes": ["A learned potential took the relaxation's first steps, and DFT finished it. No distortion of lower symmetry was looked for, except any that an order of spins or orbitals brings, so the crystal may be unstable against one.", "The values with spin–orbit coupling rest on a further run, with no atom moved. All the others leave it out.", "The hull is built from a list of measured and predicted phases of these elements, in the same method. Most of those were relaxed by a learned potential and then loosely by DFT, which in a few left the potential's cell as it was.", "In our tests the cohesive energies of 22 transition metals missed by 0.4 eV per atom on average, and a compound carries its elements' errors in proportion.", "The states at the Fermi level are averaged over about 0.1 eV.", "A label such as Ag1 counts that element's sites, in the structure's order.", "The formation energy is relative to fcc Ca, fcc Ag, α-Ga and grey Sn.", "Our list of phases has no other structure of this formula, so none was compared.", "r²SCAN puts grey tin, the reference for Sn, about 0.1 eV per atom too far below white tin, the metal (against the real difference in Mehl et al., arXiv:2010.07168). So a metal's formation energy can be about 0.1 eV too high for each Sn atom, as our fit to measured intermetallics also finds, with a wide scatter. That changes its energy above the hull only where elemental Sn is a competing phase."], "values": {"formation_energy_eV_per_atom": -0.317, "energy_above_hull_meV_per_atom": 67, "cohesive_energy_eV_per_atom": 3.06, "band_gap_eV": 0.0, "states_at_fermi_level_per_eV_per_atom": 0.36, "unenhanced_sommerfeld_coefficient_mJ_per_K2_per_mol_of_atoms": 0.85, "density_g_per_cm3": 6.29, "volume_Å3_per_atom": 21.17, "magnetic_order": "none", "formation_energy_with_spin_orbit_eV_per_atom": -0.318, "band_gap_with_spin_orbit_eV": 0.0, "states_at_fermi_level_with_spin_orbit_per_eV_per_atom": 0.36, "dimensions_of_bonding": 3, "is_polar": false, "nearest_neighbours_Å": {"Ag–Ga": 2.52, "Ga–Sn": 2.74, "Ca–Ag": 3.27}, "neighbours": {"Ca": "6 Ag (4 at 3.27 and 2 at 3.67 Å), 8 Ga (4 at 3.27 and 4 at 3.54 Å) and 2 Sn at 3.67 Å", "Ag1": "4 Ga at 2.74 Å, 4 Sn at 3.02 Å and 4 Ca at 3.67 Å [distorted cuboctahedron]", "Ag2": "5 Ga (1 at 2.52 and 4 at 2.65 Å) and 4 Ca at 3.27 Å", "Ga1 and Ga2": "4 Ag at 2.65 Å, 4 Ga at 3.02 Å and 4 Ca at 3.54 Å [distorted cuboctahedron]", "Ga3": "3 Ag (1 at 2.52 and 2 at 2.74 Å), 2 Sn at 2.74 Å and 4 Ca at 3.27 Å", "Sn": "4 Ga at 2.74 Å, 4 Ag at 3.02 Å and 4 Ca at 3.67 Å [distorted cuboctahedron]"}, "lowest_mixture_of_other_formulas": [{"formula": "Ca3Ag3Ga8", "space_group": "Immm", "share_of_atoms": 0.7, "formation_energy_eV_per_atom": -0.429, "structure_is_from": "OQMD"}, {"formula": "CaAgSn", "space_group": "P-6m2", "share_of_atoms": 0.15, "formation_energy_eV_per_atom": -0.564, "structure_is_by_analogy": true}, {"formula": "Ag", "share_of_atoms": 0.1}, {"formula": "Sn", "share_of_atoms": 0.05}], "energy_above_that_mixture_meV_per_atom": 67}, "structure": {"cell": {"a": 4.269, "c": 11.615}, "sites": [["Ca", "2g", 0, 0.5, 0.257], ["Ag", "1a", 0, 0, 0], ["Ag", "2g", 0, 0.5, 0.6351], ["Ga", "1c", 0.5, 0.5, 0.5], ["Ga", "1d", 0, 0, 0.5], ["Ga", "2g", 0, 0.5, 0.8517], ["Sn", "1b", 0.5, 0.5, 0]], "relaxed_in": "r²SCAN", "before_relaxation": {"source": "a calculated one from the Alexandria database", "space_group": "P-4m2", "cell": {"a": 4.358, "c": 11.529}, "sites": [["Ca", "2g", 0, 0.5, 0.2591], ["Ag", "1a", 0, 0, 0], ["Ag", "2g", 0, 0.5, 0.6327], ["Ga", "1c", 0.5, 0.5, 0.5], ["Ga", "1d", 0, 0, 0.5], ["Ga", "2g", 0, 0.5, 0.8516], ["Sn", "1b", 0.5, 0.5, 0]]}}, "notes_on_the_results": {"notes": ["No lower state came from starting with parallel spins."]}, "run_times": {"relaxation_and_ground_state": ["The learned potential PET-MAD, first guess at the structure, which DFT may not use (10 atoms): 14 s on 4 vCPUs (Intel Xeon).", "r²SCAN single point, 5 runs (10 atoms): from 11 s (144 k-points, light settings) to 26 s (384 k-points) on 4 vCPUs (AMD EPYC), summing to 86 s.", "r²SCAN relaxation (10 atoms, 196 k-points, 6 steps): 15 s on 16 vCPUs (AMD EPYC).", "r²SCAN single point with band energies (10 atoms, 200 k-points, bands at 121 k-points): 13 s on 16 vCPUs (AMD EPYC).", "r²SCAN single point with density of states (10 atoms, 147 k-points, 1,176-point k-mesh for the density of states): 13 s on 16 vCPUs (AMD EPYC).", "r²SCAN+SOC single point with density of states (10 atoms, 147 k-points, 1,176-point k-mesh for the density of states): 44 s on 16 vCPUs (AMD EPYC).", "Together these used 29 vCPU-minutes."]}}